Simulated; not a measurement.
{"formula": "BiZn2VO6", "space_group": "P-1", "property": "band gap", "method": {"name": "HSE06, without phonons or spin–orbit coupling, but for the values that name the coupling", "program": "dft"}, "notes": ["HSE06's band edges were sought on its k-mesh, at points where the ground state's bands lie at or near their edges, and where its own levels pointed to a narrower gap. So a place that symmetry doesn't fix is usually taken from those bands, and is only rough.", "The change that spin–orbit coupling makes to the gap is from HSE06 made self-consistent with it.", "Coordinates of k are in the reciprocal axes of the conventional cell."], "values": {"band_gap_eV": 4.05, "gap_type": "indirect, but nearly direct", "valence_top_at": "near k = (−0.12, 0.35, 0.45)", "conduction_bottom_at": "zone-boundary point k = (0, 0.5, 0.5)", "least_direct_gap_eV": 4.07, "least_direct_gap_at": "zone-boundary point k = (0, 0.5, 0.5)", "band_gap_with_spin_orbit_eV": 3.99, "least_direct_gap_with_spin_orbit_eV": 4.01}, "measured": ["Measured: band gap 2.4 eV (powder, diffuse reflectance)."], "structure": {"cell": {"a": 5.725, "b": 6.863, "c": 6.897, "alpha": 80.32, "beta": 79.11, "gamma": 80.56}, "sites": [["Bi", "2i", 0.2157, 0.2963, 0.2147], ["Zn", "2i", 0.2762, 0.9082, 0.5885], ["Zn", "2i", 0.2792, 0.3876, 0.6719], ["V", "2i", 0.2284, 0.8052, 0.1148], ["O", "2i", 0.009, 0.3131, 0.8941], ["O", "2i", 0.135, 0.6605, 0.6209], ["O", "2i", 0.1393, 0.9848, 0.279], ["O", "2i", 0.3373, 0.9058, 0.8823], ["O", "2i", 0.3581, 0.1904, 0.494], ["O", "2i", 0.4448, 0.6222, 0.1944]], "relaxed_in": "r²SCAN", "starting_structure": "a calculated one from the Materials Project"}, "ground_state": {"method": "r²SCAN", "program": "dft", "energy_above_hull_meV_per_atom": 3, "band_gap_eV": 3.02, "band_gap_with_spin_orbit_eV": 2.99, "magnetic_order": "none"}, "notes_on_the_results": {"notes": ["At their nearest, the two edges' k-points lie 0.18 Å⁻¹ apart."], "on_the_method": {"known_error": "In our tests on 35 oxides of early transition metals to which it gave over 4 eV, HSE06's gap was always wider than the measured one, mostly an edge of absorption, by 1.0 eV on average."}}, "run_times": {"this_property": ["HSE06 single point with band energies, 2 runs (20 atoms): 17 s (18 k-points, bands at 2 k-points) and 24 s (30 k-points, bands at 5 k-points) on 16 vCPUs (AMD EPYC).", "HSE06+SOC single point with band energies (20 atoms, 18 k-points, bands at 2 k-points): 1.8 min on 32 vCPUs (AMD EPYC).", "Together these used 69 vCPU-minutes."]}}